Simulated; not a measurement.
{"formula": "ZrCoBi", "space_group": "F-43m", "property": "Pockels effect", "method": {"name": "r²SCAN perturbation theory for χ⁽²⁾, the Raman tensors, the Born charges and the vibrations at Γ, in a clamped cell at 0 K and at low optical frequency", "program": "The DFT code, with our own scripts for combining those by Veithen, Gonze and Ghosez's formula", "known_error": "In our tests on three crystals whose gaps in r²SCAN are under 1.5 eV, CdSe's r was 0.9 times the measured one, GaAs's 1.4 times, and CuCl's had the wrong sign."}, "notes": ["r is in Voigt's notation, with x, y and z along a, b and c. Symmetry gives the entries that aren't listed, and all change sign in the inverted crystal.", "Each largest value is over all polarisations of the light and directions of the field. The field's sense, which isn't given, is the one that makes r positive, and its parts' signs follow that.", "A field E changes the refractive index n by −n³rE/2.", "A direction in square brackets is a lattice vector's.", "If spin–orbit coupling, which this response leaves out, makes the real gap narrower than r²SCAN's is without it, the electrons' response is probably larger, and if it closes or inverts the gap these values don't hold.", "The tests that give the known error had no compound of Bi."], "caution": "The crystal's structure or ground state is in some doubt; see the notes after the results.", "values": {"largest_r_pm_per_V": 0.75, "largest_n3r_pm_per_V": 60.1, "largest_n3r_over_the_permittivity_along_the_field_pm_per_V": 2.13, "of_the_largest_r": {"light_polarised": "along [111]", "field": "along [111]", "electrons_part_pm_per_V": -0.65, "ions_part_pm_per_V": 1.4, "clamped_permittivity_along_the_field": 28.2, "vibrations_that_give_most": [{"frequency_cm-1": 218, "part_pm_per_V": 1.46, "kinetic_energy": "71% on Co and 28% on Zr"}]}, "r_pm_per_V": {"r41": -0.65}, "electrons_parts_pm_per_V": {"r41": 0.57}, "ions_parts_pm_per_V": {"r41": -1.21}, "refractive_index": 4.317}, "structure": {"cell": {"a": 6.184}, "sites": [["Zr", "4a", 0, 0, 0], ["Co", "4c", 0.25, 0.25, 0.25], ["Bi", "4b", 0.5, 0.5, 0.5]], "relaxed_in": "r²SCAN", "starting_structure": "a calculated one from the Materials Project"}, "ground_state": {"method": "r²SCAN", "program": "dft", "energy_above_hull_meV_per_atom": 0, "magnetic_order": "none"}, "notes_on_the_results": {"notes": ["The electrons' response keeps r²SCAN's own gap, which is about 1.1 eV on its k-mesh, though a mesh can miss the band edges. The cell is clamped, as above its acoustic resonances, so the part that a piezoelectric strain adds is left out.", "The product n³r is largest for about the same light and field as r.", "The ratio of n³r to the clamped permittivity along the field is largest for about the same light and field as r.", "The remaining notes are on the crystal's structure and ground state.", "Spin–orbit coupling narrows the gap in r²SCAN little, if at all. In our tests on such compounds of Pb, Bi or Po, that gap was typically 20 to 30% narrower than HSE06's, which may itself be too wide."]}, "run_times": {"this_property": ["r²SCAN DFPT Raman tensors and χ⁽²⁾ with their ground state (3 atoms, 6×6×6 k-mesh, 6×6×6 k-mesh for the density and further k-points of its own for the field's response): 28 s on 16 vCPUs (Intel Xeon).", "r²SCAN DFPT Γ-point phonons, permittivity and Born charges with their ground state (3 atoms, 6×6×6 k-mesh, 6×6×6 k-mesh for the density and further k-points of its own for the field's response): 10 s on 4 vCPUs (AMD EPYC).", "Together these used 8.1 vCPU-minutes."]}}